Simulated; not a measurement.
{"formula": "Sr2MnPaO6", "space_group": "I4/mmm", "property": "magnetic ground state among collinear orders", "method": {"name": "r²SCAN+U (U = 1.7 eV on Mn)", "program": "dft", "known_error": "On oxides and halides with a U in our tests, it told rightly whether a magnet has a net moment or is an antiferromagnet in 158 of 184, missed measured ordered moments by 0.3 μB on average, and gave an order to 10 of 11 that really have none."}, "notes": ["The moments are spins alone, and a site's is that within a sphere whose radius is about 0.4 of its atom's shortest bond.", "A label such as O1 counts that element's sites, in the structure's order.", "The values with spin–orbit coupling rest on a further run, with no atom moved and the spins started along c. All the others leave it out.", "Few compounds of Pa have been made, so a missing competing phase is likelier than usual.", "In our tests on oxides, the gap in r²SCAN with a U missed measured ones by 0.5 eV on average, and was about as often too wide as too narrow.", "With a U, an order of the d orbitals can distort a crystal far more than it really does."], "caution": "Some of these results are doubtful; see the notes after them.", "structure": {"cell": {"a": 5.767, "c": 8.605}, "sites": [["Sr", "4d", 0, 0.5, 0.25], ["Mn", "2a", 0, 0, 0], ["Pa", "2b", 0, 0, 0.5], ["O", "4e", 0, 0, 0.2549], ["O", "8h", 0.2351, 0.2351, 0]], "relaxed_in": "r²SCAN+U (U = 1.7 eV on Mn)", "starting_structure": "a guess, made by putting other elements into a known structure and scaling its cell"}, "values": {"magnetic_order": "antiferromagnetic", "kind_of_order_is_decided_in_this_method": true, "net_moment_μB_per_formula_unit": 0.0, "site_moments_μB": {"Mn": [3.31, -3.31], "Pa": [0.03, -0.03], "O1": [0.04, -0.04]}, "with_spin_orbit": {"sizes_of_spin_moments_μB": {"Mn": 3.31}}, "without_it_on_the_same_k_points": {"sizes_of_spin_moments_μB": {"Mn": 3.31}}, "list_of_orders": [{"order": "the ground state's order (spins opposed in all of the Mn–Mn pairs at 5.77 Å and half at 5.93 Å)", "energy_meV_per_magnetic_atom": -6.2}, {"order": "spins opposed in half of the Mn–Mn pairs at 5.77 Å and half at 5.93 Å", "energy_meV_per_magnetic_atom": -2.9}, {"order": "spins opposed in none of the Mn–Mn pairs at 5.77 Å and all at 5.93 Å", "energy_meV_per_magnetic_atom": -2.9}, {"order": "parallel spins", "energy_meV_per_magnetic_atom": 0}]}, "ground_state": {"method": "r²SCAN+U", "program": "dft", "energy_above_hull_meV_per_atom": 81}, "notes_on_the_results": {"notes": ["By their coarse meshes of k-points, the list's energies can be several meV off.", "The crystal's relaxation began in space group Fm-3m with 10 atoms in the primitive cell, and didn't keep that symmetry.", "Spins are opposed in all of the Mn–Mn pairs at 5.77 Å and in half at 5.93 Å. The spins form alternating (1 −1 0) layers, 4.1 Å apart. In the usual cubic axes of the undistorted crystal, they are (100) layers.", "This is the lowest state found from four collinear starts. The list's distances and energies, per Mn, are from rougher runs with fewer k-points, on the structure relaxed from parallel spins. With the full k-points, and relaxed only where that promised a gain, this state lies 6.2 meV per Mn below parallel spins. Relaxing this order promised next to no gain, so its structure is the one to which the parallel start relaxed.", "The electrons with a U may settle in several states, and this is the lowest that a search found in this cell. The orbitals with a U have less symmetry than the starting structure, and the atoms were free to follow. A run that starts from free atoms' orbitals, with high parallel spins, ends instead in a metal. That lies 4 meV per atom above the lowest state that a search of the orbitals finds, with both on a starting guess that a learned potential had relaxed and DFT hadn't."]}}